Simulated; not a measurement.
{"formula": "FeP4", "space_group": "P2_1/c", "property": "point defect", "of": {"defect": "P vacancy", "site": ["P", "4e", 0.3455, 0.1072, 0.1465]}, "method": {"name": "DD-RSH-CAM supercell at one k-point, with the atoms held where r²SCAN left them after a search in PBEsol, and corrected for its size", "program": "VASP 6.6.1, with our DFT code for the band gap and the permittivities, and pydefect 0.10.1 for the correction", "known_error": "This sort of defect wasn't checked systematically, but donors' levels deeper than 0.1 eV were 0.4 eV from measured ones on average, and anion vacancies' 0.2 eV."}, "notes": ["Each charge's spin was chosen at a k-point that splits degenerate levels, and in PBEsol unless another came close there, so a higher one may be the true one.", "The remaining notes are on the crystal's structure and ground state.", "A real form can lie above another if it is made at high pressure or temperature. DFT can also misrank two forms, as r²SCAN puts rutile above anatase, and hcp Co above bcc.", "r²SCAN puts the magnetic metals Cr, Fe and Co too low in energy beside many of their compounds, so one that has been made can seem unstable, most of all where that element is among its competing phases.", "The gap in r²SCAN is typically 20 to 30% too narrow, by our tests."], "caution": "Some of these results are doubtful; see the notes after them.", "values": {"host_band_gap_eV": 1.82}, "structure": {"cell": {"a": 4.615, "b": 13.641, "c": 6.997, "beta": 101.57}, "sites": [["Fe", "2a", 0, 0, 0], ["Fe", "4e", 0.1426, 0.1695, 0.3812], ["P", "4e", 0.0725, 0.7249, 0.8644], ["P", "4e", 0.1961, 0.5535, 0.2506], ["P", "4e", 0.2636, 0.6129, 0.6953], ["P", "4e", 0.3455, 0.1072, 0.1465], ["P", "4e", 0.3686, 0.056, 0.5706], ["P", "4e", 0.4927, 0.2195, 0.9686]], "relaxed_in": "r²SCAN", "starting_structure": "a calculated one from the Materials Project"}, "ground_state": {"method": "r²SCAN", "program": "our DFT code", "energy_above_hull_meV_per_atom": 6, "magnetic_order": "none"}, "notes_on_the_results": {"notes": ["Charges from +3 to −3 were calculated, in a supercell of 120 atoms whose images lie 10.4 Å apart. There, at one mean-value k-point, away from Γ, VASP relaxed 23 defect structures with PBEsol, and then, with r²SCAN, the best at each charge that the defect held. A relaxation stops, often at its first step in the second functional, once it is predicted to gain under 4 meV more in the first or 8 meV in the second, and that gain is counted. One that runs out of steps may have up to 50 meV left. The size correction (after Kumagai and Oba) uses a static permittivity of 19 to 21 by axis. Of three sites it is on the one that is lowest at a charge of +1, by 0.20 and 0.34 eV in PBEsol. Its other charges were started only there, and on another site its levels may differ. Of the six sites that P has, only three were calculated.", "VASP then ran DD-RSH-CAM on five of the defect's structures and on the perfect cell, with the atoms held. Those are the states that were stable in r²SCAN or might become so, and the hybrid hasn't tested any other charge. The valence-band top is the perfect cell's highest level, moved by r²SCAN's step from its k-point to the true top, and the gap of 1.8 eV is DD-RSH-CAM's by our DFT code. DD-RSH-CAM's share of exact exchange falls from 100% at short range to 6% at long range, which is the inverse of the crystal's electronic permittivity, and is half way between at 0.3 Å. Where a band edge is made of d levels whose shell isn't full, DD-RSH-CAM's gap can be far too wide: by 1 to 3 eV in the monoxides from MnO to NiO (Liu et al., 2020, J. Phys.: Condens. Matter 32, 015502). In our tests it is 0.7 eV too wide in TiO₂, whose shell is empty, and in LiCoO₂, whose cobalt has no moment, it is 6.5 eV where HSE06 gives 4.2.", "As the Fermi level rises through the gap, the defect's charge seems to go from +1 to 0, then −1, then −2. (+1/0) isn't settled, and came out 0.69 eV above the valence-band top and 1.13 eV below the conduction-band bottom. (0/−1) isn't settled, and came out 0.91 eV above the valence-band top and 0.91 eV below the conduction-band bottom. (−1/−2) isn't settled, and came out 1.67 eV above the valence-band top and 0.15 eV below the conduction-band bottom.", "Counting from the valence-band top, the study from r²SCAN's energies, in HSE06's gap of 2.0 eV, has (+1/0) at 0.89 eV; (0/−1) at 1.14 eV; (−1/−2) at 1.69 eV; (−2/−3) at 1.82 eV. That puts (+1/0) 1.15 eV, (0/−1) 0.91 eV, (−1/−2) 0.35 eV and (−2/−3) 0.23 eV below HSE06's conduction-band bottom. Not all of that study's levels are settled.", "At a charge of +1, its 2 nearest P (at first 2.17 to 2.22 Å away) move by up to 0.2 Å inwards, and its 2 nearest Fe (at first 2.22 to 2.25 Å away) move about 0.05 Å outwards. At a charge of 0, with one unpaired electron and 65% of the atoms' spin on one Fe, its 2 nearest P (at first 2.17 to 2.22 Å away) move by up to 0.2 Å inwards, and its 2 nearest Fe (at first 2.22 to 2.25 Å away) move about 0.05 Å outwards. At a charge of −1, with two unpaired electrons and 54% of the atoms' spin on one Fe, its 2 nearest P (at first 2.17 to 2.22 Å away) move by up to 0.2 Å inwards, and its 2 nearest Fe (at first 2.22 to 2.25 Å away) move about 0.05 Å outwards. At a charge of −2, with one unpaired electron and 68% of the atoms' spin on two Fe, its 2 nearest P (at first 2.17 to 2.22 Å away) move by 0.1 to 0.3 Å inwards, and its 2 nearest Fe (at first 2.22 to 2.25 Å away) move about 0.1 Å outwards.", "At a charge of −2, DD-RSH-CAM leaves a force of 1.4 eV/Å, net of any in the perfect cell, on an atom, so that state might gain up to some tenths of an eV by relaxing.", "At a charge of −2 the host's own atoms have taken moments in the hybrid, which the runs without spin lack. That can make it far too stable, so these levels and energies can't be trusted. This method has missed carriers that trap themselves on low-spin Co in its oxides, so it may miss one on Fe here, and a level near a band edge may in truth be deeper. That near the conduction-band bottom, and at so high a charge, (−1/−2) may not lie in the gap at all, given the error of the correction for the cell's size.", "The study in r²SCAN has these doubts, which the hybrid hasn't tested. A separate search, for the crystal's doping limits, found this defect lower, with a formation energy at the valence-band top of 3.76 eV at a charge of −1 and 5.14 eV at −2, though perhaps on another site. So a stable charge or a level may be missing or wrong here.", "The remaining notes are on the crystal's structure and ground state.", "The crystal lies 6 meV per atom above another structure of this formula, a measured one (COD 1539808) in space group C2/c."]}, "run_times": {"this_property": ["Our DFT code, r²SCAN DFPT permittivity and Born charges with their ground state (30 atoms, 56 k-points, further k-points of its own for the field's response): 98 s on 16 vCPUs (AMD EPYC).", "Our DFT code, RPA@r²SCAN dielectric matrix at one q-point with its ground state (30 atoms, 2 k-points, 1,800 empty bands, 150 eV screening cutoff): 3.1 min on 16 vCPUs (Intel Xeon).", "Our DFT code, DD-RSH-CAM single point (30 atoms, 36 k-points): 2.7 min on 32 vCPUs (AMD EPYC).", "Our DFT code, DD-RSH-CAM's screened stand-in single point with band energies (30 atoms, 36 k-points, bands at 7 k-points): 7.2 min on 32 vCPUs (AMD EPYC).", "Our DFT code, r²SCAN single point (30 atoms, 20 k-points): 12 s on 4 vCPUs (Intel Xeon 6975P-C).", "Our DFT code, HSE06 single point with band energies (30 atoms, 36 k-points, bands at 7 k-points): 5.0 min on 32 vCPUs (AMD EPYC).", "Our DFT code, r²SCAN single point with band energies (30 atoms, 56 k-points, bands at 4 k-points): 18 s on 4 vCPUs (AMD EPYC).", "Our DFT code, r²SCAN DFPT Γ-point phonons, permittivity and Born charges with their ground state (30 atoms, 56 k-points, further k-points of its own for the field's response): 2.9 min on 16 vCPUs (AMD EPYC).", "pydefect, finite-size charge corrections, 30 runs: 2 to 4 s each on 4 vCPUs, summing to 88 s.", "Its runs, timed or not, include those on the perfect crystal, and the semilocal search for the defect's structures."]}}